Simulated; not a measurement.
{"formula": "ZnSnSi2O6", "space_group": "C2/c", "property": "band gap", "method": {"name": "HSE06, without phonons or spin–orbit coupling, but for the values that name the coupling", "program": "dft", "known_error": "In our tests on crystals other than halides to which it gave 4 to 6 eV, HSE06 missed 14 measured band gaps by 0.4 eV on average, nearly always too narrow, and 28 edges of absorption by as much, either way."}, "notes": ["The change that spin–orbit coupling makes to the gap is from HSE06 made self-consistent with it.", "Coordinates of k are in the reciprocal axes of the conventional cell."], "structure": {"cell": {"a": 10.816, "b": 9.629, "c": 5.438, "beta": 110.21}, "sites": [["Zn", "4e", 0, 0.2132, 0.25], ["Sn", "4e", 0, 0.6498, 0.25], ["Si", "8f", 0.2285, 0.0944, 0.7193], ["O", "8f", 0.0905, 0.1812, 0.6179], ["O", "8f", 0.1441, 0.3071, 0.1671], ["O", "8f", 0.2278, 0.0084, 0.4586]], "relaxed_in": "r²SCAN", "starting_structure": "a calculated one from the Alexandria database"}, "values": {"band_gap_eV": 4.26, "gap_type": "indirect", "valence_top_at": "Γ", "conduction_bottom_at": "zone-boundary point k = (1, 0, 0)", "least_direct_gap_eV": 4.35, "least_direct_gap_at": "zone-boundary point k = (1, 0, 0)", "band_gap_with_spin_orbit_eV": 4.24, "least_direct_gap_with_spin_orbit_eV": 4.33}, "ground_state": {"method": "r²SCAN", "program": "dft", "energy_above_hull_meV_per_atom": 86, "band_gap_eV": 3.61, "band_gap_with_spin_orbit_eV": 3.59, "magnetic_order": "none"}, "run_times": {"this_property": ["HSE06 single point with band energies, 2 runs (20 atoms): 15 s (18 k-points, bands at 2 k-points) and 17 s (24 k-points, bands at 5 k-points) on 16 vCPUs (AMD EPYC).", "HSE06+SOC single point with band energies (20 atoms, 18 k-points, bands at 2 k-points): 94 s on 16 vCPUs (AMD EPYC).", "Together these used 34 vCPU-minutes."]}}